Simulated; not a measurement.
{"defect": "As in place of Al", "place": "1.5 Å into the amorphous Al₂O₃ from interface 1, the upper cation-terminated (001) face of In₀.₅Ga₀.₅As under Al₂O₃", "stack": "Al₂O₃ on cation-terminated In₀.₅Ga₀.₅As(001)", "series": ["As on the Al site of amorphous Al₂O₃ in a stack of Al₂O₃ on cation-terminated In₀.₅Ga₀.₅As(001), by its depth at interface 1, the upper cation-terminated (001) face of In₀.₅Ga₀.₅As under Al₂O₃"], "model": "The clean cell has 262 atoms and is 11.8 × 11.7 Å in the plane. It repeats 19 Å of In₀.₅Ga₀.₅As and 13 Å of amorphous Al₂O₃, with no vacuum. The cell is a periodic stack of 19 Å of In₀.₅Ga₀.₅As(001), at its own r²SCAN lattice in the plane, and 13 Å of amorphous Al₂O₃, of about 3.2 g/cm³. The alloy is ordered, with In and Ga in alternate planes that are normal to the interface. The channel's two faces have 19 In–O, 14 Ga–O and 2 Ga–H bonds. The film has just enough oxygen to close every shell. The learned potentials NEP89 and PET-MAD melted the film and cooled it over about 140 ps, with restraints that kept the faces' chosen bonds, the layers and a small dipole, and kept it from crystallising. It was chosen from several such quenches for a clean gap and a weak field in the channel, in r²SCAN. r²SCAN made and undid 12 defects in it, to let it settle, and relaxed its atoms and its period. A real interface has many local structures, and this is only one model. The disorder of so small a cell leaves a built-in field of about 0.5 V/nm in the film, in HSE06, which shifts its levels with depth.", "method": "Plane-wave PAW DFT in our DFT code, with waves that fade out about a cutoff of 510 eV and end at 561, the one k-point (¼, ¼, ¼) and 0.01 eV of Gaussian smearing. The meta-GGA r²SCAN and the screened hybrid HSE06 each relaxed all the atoms, at a fixed lattice. The learned potential PET-MAD, which knows no charge, relaxed 46 starts near this site and proposed 19 forms. Rough neutral single points, and then the relaxed states' orbitals, suggested which charges could be stable with the Fermi level between about -1.6 and 2.5 eV on HSE06's scale below. No charge past ±4 was tried, nor past ±2 in a cell that differs from the clean one only by an O atom or an added H. r²SCAN relaxed the likeliest forms, and some that were built by rule, with the charge +2, 0, −1 or −2. In each charge that it held, it also relaxed any new form among the lowest two that another learned potential found from those forms and 32 or more distortions. That search had two rounds, whose starts and forms are counted together, repeats included. The second had more and other distortions, and handed up to twice as many forms to r²SCAN. HSE06 relaxed the lowest of them and further starts, with the charge 0, −1 or −2. Each charge's lowest state was then solved again, in every functional, with a free spin and a search for lower electronic states. A charge counts only if it stays at the defect. Its periodic images are removed by this study's own solution of Komsa and Pasquarello's model, with a Gaussian charge and a fitted dipole between layers of calculated permittivity, lined up at the far atoms. As a check, HSE06 relaxed each state again in a cell of twice the area, without that search. A layer's band edges are calculated apart, in the same functional on a k-mesh, and lined up by the potential at its inner atoms. They are the bulk material's, and lack a thin layer's confinement, though a monolayer's are those of the lone sheet. A crystal's have r²SCAN's shift from spin–orbit coupling, which nothing else has, and a glass's lie in the tails of its bands. No energy has vibrations or temperature.", "known_errors": "Against 10 measured levels of dangling bonds at Si and SiC under SiO₂, HSE06 was 0.58 eV off on average (28% of the gap). That failed our check, as it did no better between like cases than predicting no change. On Si its +1/0 levels were on average 0.31 eV too low (28%), and its 0/−1 levels 0.13 eV too high (12%). On SiC those of a C adatom over a second-layer C, which may not be the measured centre, were 2.01 eV too high (62%). Against 46 measured levels of main-group defects in bulk crystals, placed in the middle of such stacks' channels, HSE06 gave a value for 43, and was 0.13 eV off on average (7% of the gap). That missed our marks, but beat predicting no change between like cases. Against 24 measured levels of transition metals placed likewise, HSE06 was 0.18 eV off on average (13% of the gap). That passed our check. Against 9 measured levels in insulators, which are less surely assigned, HSE06 gave a value for 7, and was 0.54 eV off on average (8% of the insulator's calculated gap), mostly too low. That missed our marks, but beat predicting no change between like cases. Against 36 measured valence offsets at insulators, HSE06 was 0.73 eV off on average (36% of their size), mostly too low. That missed our marks, but beat predicting no change between like cases. HSE06's isotropic hyperfine couplings were a median of 22% from 9 measured ones. That missed our marks, but beat predicting no change between like cases. This stack's HSE06 barrier for holes from In₀.₅Ga₀.₅As into amorphous Al₂O₃, as a mean over its interfaces, is 0.50 eV (19%) under one laboratory's measurement. This stack's HSE06 barrier for electrons from the valence edge of In₀.₅Ga₀.₅As into amorphous Al₂O₃, as a mean over its interfaces, is 0.08 eV (2%) under the median of 2 laboratories' measurements. A 4×4 k-mesh moved r²SCAN's formation energies of seven defects by up to 0.03 eV (about 1%) in a stack on Si that is 12 Å wide, and a Si vacancy's by 0.18 eV (about 5%) in one of 11 Å. The search for forms had one round unless the method says two, and it can miss a lower one, above all in a glass. After one round, a harder search put some charge over 0.1 eV lower in r²SCAN in 18 of 70 random defects, by 0.55 eV on average (19% of those formation energies) and up to 1.3. After two, a third round did so in 8 of 50 others, by 0.47 eV on average (23% of those formation energies) and up to 1.0. A state with fewer than two unpaired electrons had our DFT code's light search for lower electronic states, and its standard one lowered none of 180 such states. In 139 defects, VASP's r²SCAN levels on the same structures differed by 0.02 eV on average (0.8% of the first layer's HSE06 gap).", "notes": ["A cell of twice the area moves HSE06's energy of charge −1 by -0.17 eV and −2 by -0.18 eV, so the values aren't converged to better than that.", "The defect may have further levels in its own layer's wider gap, since a charge whose orbital lies in the bands of In₀.₅Ga₀.₅As can't be kept on it here.", "At a level outside the gap of In₀.₅Ga₀.₅As, one of the two charges would in time give its carrier to those bands. It stays at the defect here, since this thin cell's gap is wider or its own atoms hold it."], "conventions": "Edges, levels and orbitals count from each functional's own valence edge of In₀.₅Ga₀.₅As, where that layer comes nearest to the defect. A formation energy has the Fermi level there, and exchanges atoms with grey As and fcc Al. A solid element has its r²SCAN structure, with rVV10 for As, a dense k-mesh, and no spin unless it's Cr, Mn, Fe, Co or Ni. A hybrid's energy for a metal is a doubtful zero, as the program often warned there of an unstable state, and its search lowered Co and Ni by 0.1 to 0.3 eV an atom. Atoms keep their numbers in the clean stack. The near atoms' places count from the defect's centre, with z across the layers. Each is at its periodic image nearest that, so a bond may cross the cell's edge. An IAO charge is an atom's charge in our DFT code's intrinsic atomic orbitals. A distortion includes any shift of whole layers against each other, which so small a cell can exaggerate.", "the_site_in_the_clean_stack_in_HSE06": {"atoms": [{"atom": "Al177", "bonds_angstrom": ["O 1.773", "O 1.783", "O 1.801", "O 1.867"], "bond_angles_degrees": [88.0, 103.1, 110.9, 112.1, 114.9, 124.0], "iao_charge": 1.35}]}, "band_edges_eV": {"HSE06": {"In₀.₅Ga₀.₅As": {"valence": 0.0, "conduction": 0.52}, "amorphous Al₂O₃": {"valence": -2.3, "conduction": 3.14}}, "HISS": {"In₀.₅Ga₀.₅As": {"valence": 0.0, "conduction": 0.84}, "amorphous Al₂O₃": {"valence": -2.8, "conduction": 3.71}}, "TASK": {"In₀.₅Ga₀.₅As": {"valence": 0.0, "conduction": 0.83}, "amorphous Al₂O₃": {"valence": -1.83, "conduction": 4.29}}, "r²SCAN": {"In₀.₅Ga₀.₅As": {"valence": 0.0, "conduction": 0.19}, "amorphous Al₂O₃": {"valence": -1.67, "conduction": 2.7}}, "G₀W₀ from HSE06, in the bulk crystal, on HSE06's scale, with no like correction to the defect's levels": {"known_error": "G₀W₀'s edges aren't shown to be better than the hybrids'. It has no vertex terms or vibrations, its gap of Si is 1.41 eV, or 26% over the 1.12 measured at room temperature, and a start from r²SCAN made seven crystals' gaps 6 to 15% narrower.", "In₀.₅Ga₀.₅As": {"valence": -0.53, "conduction": 0.14}}}, "lowest held charges as the Fermi level rises through the gap of In₀.₅Ga₀.₅As": {"HSE06": ["0"], "HISS": ["0"], "TASK": ["0"], "r²SCAN": ["0"]}, "charge_transition_levels": [{"charges": "0/−1", "eV": {"HSE06": 1.54, "HISS": 1.79, "TASK": 1.52, "r²SCAN": 1.25}, "against In₀.₅Ga₀.₅As": {"over the conduction edge": ["HSE06", "HISS", "TASK", "r²SCAN"]}, "in_HSE06": {"both_charges_can_be_the_lowest": false, "from the edges of In₀.₅Ga₀.₅As, eV": {"over_valence": 1.54, "under_conduction": -1.02}, "from the edges of amorphous Al₂O₃, eV": {"over_valence": 3.84, "under_conduction": 1.6}, "at the fixed atoms of charge −1": {"vertical_level_eV": 0.98, "relaxation_energy_eV": 0.56}, "eV in a cell of twice the area": 1.49}}, {"charges": "0/−2", "eV": {"HSE06": 1.54, "HISS": 1.79, "TASK": 1.55, "r²SCAN": 1.26}, "against In₀.₅Ga₀.₅As": {"over the conduction edge": ["HSE06", "HISS", "TASK", "r²SCAN"]}, "in_HSE06": {"both_charges_can_be_the_lowest": true, "mass_weighted_distortion_angstrom_root_u": 9.3, "note": "The two charges differ in their bonds, so the distortion and any relaxation energy include that rebonding, which may have a barrier.", "from the edges of In₀.₅Ga₀.₅As, eV": {"over_valence": 1.54, "under_conduction": -1.02}, "from the edges of amorphous Al₂O₃, eV": {"over_valence": 3.83, "under_conduction": 1.6}, "eV in a cell of twice the area": 1.51}}, {"charges": "−1/−2", "eV": {"HSE06": 1.53, "HISS": 1.78, "TASK": 1.58, "r²SCAN": 1.28}, "against In₀.₅Ga₀.₅As": {"over the conduction edge": ["HSE06", "HISS", "TASK", "r²SCAN"]}, "in_HSE06": {"both_charges_can_be_the_lowest": false, "mass_weighted_distortion_angstrom_root_u": 4.6, "note": "The two charges differ in their bonds, so the distortion and any relaxation energy include that rebonding, which may have a barrier.", "from the edges of In₀.₅Ga₀.₅As, eV": {"over_valence": 1.53, "under_conduction": -1.01}, "from the edges of amorphous Al₂O₃, eV": {"over_valence": 3.83, "under_conduction": 1.61}, "at the fixed atoms of charge −2": {"vertical_level_eV": 1.03, "relaxation_energy_eV": 0.5}, "eV in a cell of twice the area": 1.52}}], "U = E(q+1) + E(q−1) − 2E(q), in eV, by q": {"−1": {"HSE06": -0.01, "HISS": -0.01, "TASK": 0.05, "r²SCAN": 0.03}}, "charge_states": [{"charge": "0", "formation_energy_eV": {"HSE06": 4.0, "HISS": 4.29, "r²SCAN": 4.13}, "in_HSE06": {"net_spin_moment_mu_B": 0, "atoms": [{"atom": "As263", "bonds_angstrom": {"O235": 1.732, "O106": 1.818, "O173": 1.837}, "bond_angles_degrees": [93.9, 96.4, 103.8], "iao_charge": 1.34}, {"atom": "In101", "bonds_angstrom": {"O108": 2.145, "O113": 2.165, "As90": 2.636, "As95": 2.73}, "bond_angles_degrees": [94.1, 96.2, 96.5, 109.5, 129.7, 135.2], "iao_charge": 0.82, "iao_charge_in_the_clean_stack": 0.93}, {"atom": "O235", "bonds_angstrom": {"As263": 1.732, "Al180": 1.787}, "bond_angles_degrees": [133.7], "iao_charge": -0.86, "iao_charge_in_the_clean_stack": -0.89}], "new_bonds_angstrom": {"O106–As263": 1.82, "O173–As263": 1.84, "O235–As263": 1.73}, "broken_bonds_angstrom": {"In101–O235": 3.68}, "largest_move_of_a_host_atom_angstrom": {"within 5 Å": 1.29, "beyond": 0.21}, "included_correction_for_periodic_images_eV": 0.0, "near_atoms_angstrom": {"As263": [0.0, 0.0, 0.0], "O235": [-1.73, -0.04, -0.05], "O106": [0.5, -1.07, -1.38], "O173": [0.19, -1.32, 1.26], "O209": [2.6, -0.01, 1.17], "Al174": [1.6, -0.92, 2.45], "Ga104": [1.97, -0.14, -2.41], "O149": [0.43, 2.49, 1.94], "Al180": [-3.0, 1.2, 0.17], "Al170": [-0.8, -2.83, 1.38], "O116": [2.83, 1.16, -1.53], "In103": [-0.53, -2.81, -2.11], "Al246": [3.45, 1.21, 0.09], "O113": [-2.36, 2.79, -0.35], "In101": [-0.87, 3.02, -1.91], "O115": [-0.87, -3.66, -0.21], "As95": [0.44, 1.33, -3.61], "O108": [0.89, 3.94, -1.09], "As90": [-2.52, 3.91, -3.76]}}, "change of HSE06's formation energy in a cell of twice the area, eV": -0.11, "higher_forms_without_the_electronic_search": {"r²SCAN": [{"eV_higher": 0.84, "net_spin_moment_mu_B": 0, "new_bonds_angstrom": {"O149–As263": 1.9, "O173–As263": 1.89, "O235–As263": 1.72}, "broken_bonds_angstrom": {"In101–O235": 3.69, "Al130–O167": 2.72, "O149–Al241": 3.18, "O165–Al213": 2.61, "O176–Al252": 2.98}}, {"eV_higher": 1.13, "net_spin_moment_mu_B": 0, "new_bonds_angstrom": {"O106–As263": 1.8, "O173–As263": 1.86, "O235–As263": 1.73}, "broken_bonds_angstrom": {"In101–O235": 2.7}}]}}, {"charge": "−1", "formation_energy_eV": {"HSE06": 5.54, "HISS": 6.09, "r²SCAN": 5.38}, "in_HSE06": {"net_spin_moment_mu_B": 1, "atoms": [{"atom": "As263", "bonds_angstrom": {"O235": 1.732, "O106": 1.827, "O173": 1.876}, "bond_angles_degrees": [93.1, 95.1, 104.8], "iao_charge": 1.31}, {"atom": "In101", "bonds_angstrom": {"O108": 2.248, "O113": 2.331, "As90": 2.753, "As95": 2.82}, "bond_angles_degrees": [88.3, 88.3, 98.5, 114.4, 121.2, 143.2], "iao_charge": 0.59, "iao_charge_in_the_clean_stack": 0.93}, {"atom": "O235", "bonds_angstrom": {"As263": 1.732, "Al180": 1.797}, "bond_angles_degrees": [134.4], "iao_charge": -0.85, "iao_charge_in_the_clean_stack": -0.89}], "new_bonds_angstrom": {"O106–As263": 1.83, "O173–As263": 1.88, "O235–As263": 1.73}, "broken_bonds_angstrom": {"In101–O235": 3.49}, "largest_move_of_a_host_atom_angstrom": {"within 5 Å": 1.26, "beyond": 0.31}, "hirshfeld_spins": {"In101": 0.3, "As95": 0.12, "O113": 0.08, "As263": 0.06}, "hyperfine_couplings_MHz": [{"atom": "In101", "isotope": "In-115", "isotropic": 6894.2, "principal_values": [6853.0, 6862.4, 6967.3]}, {"atom": "As95", "isotope": "As-75", "isotropic": 512.7, "principal_values": [478.4, 482.3, 577.3]}, {"atom": "As263", "isotope": "As-75", "isotropic": 271.8, "principal_values": [254.6, 264.4, 296.3]}, {"atom": "As90", "isotope": "As-75", "isotropic": 177.3, "principal_values": [165.7, 168.1, 198.0]}], "localised_orbitals": [{"eV": 1.12, "spin": "up", "filling": 1.0, "share_on_the_near_atoms": 0.6, "largest_shares": {"In101": 0.27, "As95": 0.13, "O113": 0.07, "As263": 0.06}}], "included_correction_for_periodic_images_eV": 0.05, "near_atoms_angstrom": {"As263": [-0.04, 0.06, -0.01], "O235": [-1.77, -0.01, 0.01], "O106": [0.45, -1.02, -1.4], "O173": [0.19, -1.31, 1.26], "O209": [2.59, 0.01, 1.19], "Al174": [1.58, -0.91, 2.44], "Ga104": [1.94, -0.13, -2.45], "O149": [0.44, 2.51, 1.95], "Al170": [-0.8, -2.81, 1.38], "Al180": [-3.07, 1.22, 0.2], "O116": [2.79, 1.15, -1.53], "In101": [-0.77, 2.83, -1.75], "In103": [-0.52, -2.8, -2.12], "Al246": [3.43, 1.21, 0.07], "O115": [-0.88, -3.64, -0.21], "O113": [-2.57, 2.84, -0.27], "As95": [0.51, 1.31, -3.75], "O108": [1.01, 4.03, -1.05], "As90": [-2.46, 3.8, -3.69]}}, "change of HSE06's formation energy in a cell of twice the area, eV": -0.17}, {"charge": "−2", "formation_energy_eV": {"HSE06": 7.07, "HISS": 7.87, "r²SCAN": 6.66}, "in_HSE06": {"net_spin_moment_mu_B": 0, "atoms": [{"atom": "As263", "bonds_angstrom": {"O235": 1.733, "O106": 1.848, "O173": 1.936}, "bond_angles_degrees": [92.0, 94.3, 104.9], "iao_charge": 1.28}, {"atom": "In101", "bonds_angstrom": {"O108": 2.371, "As95": 2.882, "As90": 2.905}, "bond_angles_degrees": [82.3, 101.1, 115.9], "iao_charge": 0.37, "iao_charge_in_the_clean_stack": 0.93}, {"atom": "O113", "bonds_angstrom": {"Al180": 1.723, "Al210": 1.779}, "bond_angles_degrees": [138.7], "iao_charge": -0.94, "iao_charge_in_the_clean_stack": -0.89}, {"atom": "O235", "bonds_angstrom": {"As263": 1.733, "Al180": 1.807}, "bond_angles_degrees": [135.1], "iao_charge": -0.85, "iao_charge_in_the_clean_stack": -0.89}], "new_bonds_angstrom": {"O106–As263": 1.85, "O173–As263": 1.94, "O235–As263": 1.73}, "broken_bonds_angstrom": {"In101–O113": 2.63, "In101–O235": 3.38}, "largest_move_of_a_host_atom_angstrom": {"within 5 Å": 1.21, "beyond": 0.59}, "localised_orbitals": [{"eV": 1.17, "spin": "both", "filling": 1.0, "share_on_the_near_atoms": 0.5, "largest_shares": {"In101": 0.28, "As95": 0.14, "As263": 0.07, "O113": 0.07}}], "included_correction_for_periodic_images_eV": 0.2, "near_atoms_angstrom": {"As263": [-0.08, 0.12, 0.01], "O106": [0.39, -0.95, -1.41], "O235": [-1.81, 0.04, 0.08], "O173": [0.18, -1.32, 1.27], "O209": [2.59, 0.04, 1.22], "Al174": [1.55, -0.9, 2.44], "Ga104": [1.89, -0.1, -2.48], "In101": [-0.6, 2.7, -1.61], "Al170": [-0.8, -2.8, 1.38], "O149": [0.46, 2.53, 1.95], "O116": [2.73, 1.16, -1.51], "Al180": [-3.15, 1.25, 0.2], "In103": [-0.51, -2.77, -2.11], "Al246": [3.42, 1.22, 0.06], "O115": [-0.88, -3.63, -0.21], "O113": [-2.83, 2.89, -0.22], "As95": [0.54, 1.32, -3.87], "O108": [1.17, 4.15, -1.02], "Al210": [-2.62, 4.46, 0.59], "As90": [-2.43, 3.69, -3.64]}}, "change of HSE06's formation energy in a cell of twice the area, eV": -0.18, "higher_forms_without_the_electronic_search": {"r²SCAN": [{"eV_higher": 0.47, "net_spin_moment_mu_B": 0, "new_bonds_angstrom": {"In101–As263": 3.01, "Al143–O184": 2.08, "O149–As263": 1.89, "O173–As263": 2.14, "O209–Al233": 2.09, "O235–As263": 1.72}, "broken_bonds_angstrom": {"In99–O184": 2.88, "In101–O113": 3.09, "In101–O235": 3.43, "O149–Al241": 3.14, "O167–Al210": 2.58, "O176–Al252": 2.59}}]}}], "to_add_to_HSE06's_formation_energies_eV": {"with Al from amorphous Al₂O₃ that is in equilibrium with the element O": -7.49}, "charges_tried_and_not_held": {"r²SCAN": {"+2": "a hole lay in the stack's own filled states, wholly or in part"}}, "agreement_of_the_functionals": {"formation_energies_of_one_sign": "3 of 3"}, "run_times": ["r²SCAN relaxation in our DFT code, 7 runs (262 atoms): 176 to 732 s each on 16 vCPUs (AMD EPYC, AMD EPYC 9755, Intel Xeon, Intel Xeon 6975P-C).", "search of the defect's forms with the learned potential PET-MAD, 2 runs (262 atoms): 214 to 338 s each on 16 vCPUs (AMD EPYC).", "r²SCAN single point with a search for lower states in our DFT code (262 atoms): 114 s on 32 vCPUs (AMD EPYC).", "r²SCAN rough single points on the proposed forms in our DFT code, 5 runs (262 atoms): 43 to 276 s each on 16 vCPUs (AMD EPYC, AMD EPYC 9755, Intel Xeon).", "r²SCAN relaxation in our DFT code, 13 runs (262 atoms): 15 to 46 s each on one H100.", "relaxations with a learned potential, and not DFT, 6 runs (262 atoms): 6 to 25 s each on one shared H100.", "r²SCAN single point with a search for lower states in our DFT code, 3 runs (262 atoms): 15 to 21 s each on one H100.", "HSE06 relaxation in our DFT code (262 atoms): 330 s on 32 vCPUs (AMD EPYC).", "HSE06 single point with a search for lower states in our DFT code (262 atoms): 55 s on one H200.", "HSE06 relaxation in our DFT code, 6 runs (262 to 524 atoms): 21 to 161 s each on one H100.", "HSE06 single point with a search for lower states in our DFT code, 5 runs (262 atoms): 55 to 76 s each on one H100.", "HISS single point with a search for lower states in our DFT code, 4 runs (262 atoms): 70 to 74 s each on one H100.", "TASK single point with a search for lower states in our DFT code, 3 runs (262 atoms): 15 to 22 s each on one H100.", "TASK single point with a search for lower states in our DFT code (262 atoms): 143 s on 32 vCPUs (AMD EPYC).", "HSE06 relaxation in our DFT code (524 atoms): 81 s on one H200."]}